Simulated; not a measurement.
{"material": "amorphous C₅₇H₄₃ at 1.752 g/cm³", "family": "covalent amorphous films", "design": {"base": "C", "second": "H", "second_percent": 43, "third": null, "third_percent": 0, "fourth": null, "fourth_percent": 0, "packing": 72}, "nominal_atomic_percent": {"C": 57.0, "H": 43.0}, "method": "One cell of this glass, which learned potentials quenched from the melt and DFT then relaxed. One cell's values scatter about the glass's. Springs hindered gas molecules from forming while it was hot, and where there is Si they also hinder any O from bonding to C or H. The density is an input. So fast a quench leaves far more dangling bonds than a real film has, and the composition may really crystallise or unmix. VASP then calculated the cells in r²SCAN+rVV10 at one k-point, without spin. A cell counts as relaxed if no force is over 0.15 eV/Å. A learned potential proposes how the ions follow a strain or a field, and directions in which it slides are pinned. That can leave one cell's modulus a fifth too high. The moduli are Voigt's averages, an upper bound. Neighbours are counted within 0.4 Å of the sum of their covalent radii but not across four-membered rings, and their means are over the atoms other than hydrogen. The mean bond length averages each kind of bond's median, and leaves out bonds to hydrogen. The formation energy is from the elements' crystals and molecules, whose runs had their own cutoff and k-meshes, with no correction. The electrons' responses are plain r²SCAN's. The spectrum is of independent electrons on a finer mesh, with the empty bands raised by HSE06's shift. The index is at 633 nm, from ε∞ in a finite field, with that spectrum's dispersion. A defect's absorption can pull a cell's index below √ε∞.", "check_against_measurements": {"summary": "Against measurements on deposited films, at their measured densities, this method's mean error, and its root-mean-square error in a change, were: Young's modulus 15% high and 31% (9 cases, and 4 with no value); index 31% high and 76% (10 cases, and 7 with no value); dielectric constant κ 4% low and 23% (13 cases, and 1 with no value). Over amorphous materials of all sorts, they were 1% high and 2% for 50 bond lengths, and 1% high and 13% for 53 coordination numbers. The index did no better than predicting no change. No formation energy or thermal conductivity was compared.", "properties": {"Young's modulus": {"bar": "missed, with an error in a change of 31%, against a bar of 22% and 143% for predicting no change", "least_change_taken_as_resolved": "37%"}, "dielectric constant κ": {"bar": "missed, with an error in a change of 23%, against a bar of 15% and 40% for predicting no change", "least_change_taken_as_resolved": "27%"}, "mean bond length": {"bar": "missed, with an error in a change of 2.7% among films, against a bar of 2% and 22% for predicting no change", "least_change_taken_as_resolved": "4%"}, "mean coordination number": {"bar": "missed, with an error in a change of 13% (15% among films), against a bar of 10% and 69% for predicting no change", "least_change_taken_as_resolved": "17%"}}, "failed": {"refractive index": "an error in a change of 76%, against a bar of 3.5% and 18% for predicting no change"}}, "atoms_in_the_cell": {"C": 82, "H": 62}, "density_g_per_cm3": 1.752, "youngs_modulus_gpa": 95.531, "mean_coordination": 3.317, "mean_bond_length_angstrom": 1.441, "formation_energy_ev_per_atom": 0.132, "pressure_gpa": 5.703, "bulk_modulus_gpa": 79.166, "shear_modulus_gpa": 36.774, "failures": [], "structure_from_the_learned_potential": {"cubic_cell_side_angstrom": 9.976, "positions_angstrom": {"C": [[2.907, 4.256, 0.778], [0.399, 6.282, 1.581], [9.892, 2.487, 9.563], [7.713, 3.242, 0.285], [6.4, 2.958, 0.496], [1.355, 7.372, 3.494], [4.707, 0.934, 6.18], [4.352, 3.115, 4.248], [7.61, 2.626, 4.669], [2.711, 9.461, 6.298], [9.72, 3.941, 1.589], [6.687, 0.018, 5.142], [6.774, 5.206, 6.408], [5.365, 7.429, 8.356], [0.84, 9.796, 7.868], [8.682, 0.58, 1.856], [6.658, 0.771, 9.487], [0.071, 5.164, 2.365], [5.415, 3.501, 5.209], [5.924, 1.653, 0.195], [1.824, 4.145, 9.752], [1.527, 3.335, 7.297], [9.897, 7.085, 5.477], [3.14, 5.183, 4.777], [7.125, 4.864, 7.838], [4.186, 8.154, 2.461], [0.041, 9.869, 1.692], [1.235, 1.535, 4.398], [0.983, 2.638, 3.429], [6.349, 9.323, 9.632], [9.825, 2.737, 2.617], [7.567, 9.514, 1.975], [8.882, 1.656, 2.87], [8.293, 1.491, 4.148], [6.449, 2.457, 5.366], [3.241, 3.878, 4.079], [8.961, 6.494, 7.651], [2.291, 9.953, 7.583], [2.052, 4.4, 8.312], [9.845, 7.496, 8.181], [0.348, 6.65, 4.207], [0.364, 8.49, 7.373], [3.531, 4.552, 8.066], [2.081, 7.931, 1.14], [5.975, 1.144, 5.662], [8.338, 4.391, 0.947], [5.419, 3.916, 1.016], [3.217, 8.814, 1.492], [2.209, 3.389, 3.111], [0.472, 3.759, 0.152], [3.656, 8.331, 3.878], [4.269, 3.93, 0.26], [4.42, 5.727, 5.444], [7.296, 8.71, 0.701], [2.309, 8.169, 4.238], [4.523, 6.804, 1.93], [4.255, 3.465, 8.839], [4.581, 1.931, 3.354], [5.524, 4.745, 5.73], [7.683, 5.891, 5.661], [9.909, 5.398, 3.69], [4.547, 8.927, 4.809], [3.996, 9.764, 5.83], [7.964, 0.219, 4.614], [5.715, 4.629, 2.181], [3.107, 0.442, 8.544], [5.333, 5.919, 2.557], [8.835, 6.491, 6.224], [8.554, 2.325, 9.54], [0.142, 3.564, 6.753], [0.403, 7.318, 9.471], [7.891, 1.21, 8.787], [2.449, 3.257, 1.789], [8.252, 5.639, 8.469], [6.348, 8.567, 8.314], [8.474, 5.703, 0.017], [0.651, 8.143, 6.057], [1.879, 8.624, 5.523], [1.651, 7.872, 9.826], [5.932, 8.89, 4.714], [9.753, 6.442, 0.364], [1.356, 7.191, 2.098]], "H": [[2.844, 5.893, 4.01], [8.238, 8.466, 0.213], [0.635, 9.909, 8.928], [4.19, 1.739, 6.68], [4.137, 6.572, 0.949], [7.852, 8.765, 2.711], [8.555, 9.345, 4.312], [9.953, 9.128, 0.911], [5.345, 9.259, 0.073], [0.325, 9.362, 2.61], [2.301, 5.204, 5.479], [1.64, 2.341, 7.71], [7.32, 3.781, 7.867], [7.348, 8.209, 8.077], [5.24, 3.268, 8.439], [1.651, 0.687, 3.845], [5.634, 1.683, 3.268], [6.249, 4.969, 8.48], [8.511, 1.108, 0.936], [5.445, 6.835, 7.457], [9.905, 4.453, 9.475], [0.571, 1.759, 9.128], [2.004, 1.823, 5.109], [4.343, 7.807, 8.425], [4.982, 1.348, 0.634], [6.648, 0.009, 2.327], [9.362, 3.606, 7.525], [6.423, 8.144, 4.107], [7.702, 4.718, 1.758], [9.544, 4.648, 4.369], [4.179, 0.481, 8.436], [7.514, 6.027, 4.599], [4.125, 6.24, 6.355], [9.836, 2.778, 6.059], [3.73, 4.424, 7.021], [5.786, 6.247, 3.477], [0.368, 1.164, 4.932], [0.827, 0.604, 1.437], [2.221, 3.363, 6.459], [2.684, 0.746, 9.494], [6.852, 7.764, 1.016], [2.9, 5.227, 1.293], [5.102, 8.754, 2.449], [3.733, 9.058, 0.567], [6.065, 9.242, 7.51], [0.105, 4.51, 6.224], [6.402, 4.144, 2.857], [3.887, 5.534, 8.373], [1.539, 5.342, 8.043], [7.635, 6.306, 0.382], [4.215, 2.179, 2.365], [3.684, 2.538, 8.733], [1.92, 2.441, 1.312], [8.567, 0.371, 8.64], [2.863, 9.761, 1.91], [7.644, 1.573, 7.776], [4.043, 1.044, 3.682], [2.244, 8.334, 9.061], [5.537, 6.78, 9.217], [0.281, 0.591, 7.316], [4.825, 6.534, 4.85], [7.852, 3.595, 4.262]]}}, "structure_relaxed_by_dft": {"cubic_cell_side_angstrom": 9.976, "positions_angstrom": {"C": [[2.932, 4.258, 0.805], [0.385, 6.272, 1.586], [9.93, 2.478, 9.567], [7.734, 3.216, 0.25], [6.417, 2.943, 0.46], [1.327, 7.382, 3.505], [4.713, 0.954, 6.211], [4.349, 3.108, 4.237], [7.619, 2.645, 4.703], [2.708, 9.477, 6.322], [9.721, 3.936, 1.585], [6.676, 0.026, 5.16], [6.755, 5.215, 6.406], [5.331, 7.41, 8.378], [0.834, 9.819, 7.887], [8.688, 0.56, 1.863], [6.67, 0.74, 9.482], [0.046, 5.166, 2.372], [5.402, 3.507, 5.23], [5.933, 1.633, 0.167], [1.831, 4.185, 9.764], [1.548, 3.381, 7.303], [9.878, 7.097, 5.495], [3.121, 5.18, 4.755], [7.109, 4.868, 7.838], [4.187, 8.166, 2.478], [0.062, 9.912, 1.612], [1.251, 1.503, 4.421], [0.975, 2.599, 3.439], [6.35, 9.294, 9.633], [9.823, 2.733, 2.631], [7.596, 9.456, 1.973], [8.845, 1.65, 2.887], [8.284, 1.505, 4.159], [6.454, 2.485, 5.4], [3.231, 3.857, 4.071], [8.943, 6.519, 7.656], [2.285, 0.011, 7.605], [2.061, 4.457, 8.309], [9.833, 7.511, 8.192], [0.309, 6.679, 4.206], [0.352, 8.509, 7.399], [3.547, 4.586, 8.083], [2.077, 7.912, 1.149], [5.97, 1.163, 5.691], [8.347, 4.367, 0.929], [5.44, 3.908, 0.99], [3.203, 8.815, 1.508], [2.193, 3.363, 3.107], [0.481, 3.764, 0.158], [3.639, 8.323, 3.892], [4.28, 3.901, 0.26], [4.401, 5.744, 5.416], [7.319, 8.677, 0.678], [2.302, 8.156, 4.258], [4.533, 6.806, 1.946], [4.242, 3.456, 8.821], [4.633, 1.933, 3.335], [5.498, 4.754, 5.728], [7.649, 5.92, 5.659], [9.856, 5.426, 3.695], [4.536, 8.931, 4.836], [3.988, 9.773, 5.857], [7.944, 0.215, 4.637], [5.761, 4.635, 2.168], [3.098, 0.46, 8.578], [5.382, 5.926, 2.548], [8.808, 6.522, 6.221], [8.594, 2.297, 9.513], [0.158, 3.567, 6.741], [0.395, 7.311, 9.481], [7.921, 1.162, 8.783], [2.418, 3.257, 1.779], [8.246, 5.649, 8.46], [6.306, 8.556, 8.305], [8.478, 5.683, 0.01], [0.659, 8.137, 6.082], [1.879, 8.606, 5.558], [1.659, 7.84, 9.826], [5.916, 8.886, 4.746], [9.747, 6.431, 0.357], [1.338, 7.187, 2.106]], "H": [[2.839, 5.871, 3.961], [8.259, 8.451, 0.171], [0.624, 9.933, 8.947], [4.194, 1.761, 6.714], [4.121, 6.569, 0.97], [7.889, 8.694, 2.698], [8.513, 9.339, 4.293], [9.945, 9.133, 0.866], [5.355, 9.243, 0.105], [0.446, 9.47, 2.53], [2.271, 5.213, 5.454], [1.682, 2.388, 7.722], [7.324, 3.788, 7.872], [7.303, 8.216, 8.018], [5.223, 3.244, 8.407], [1.785, 0.709, 3.884], [5.7, 1.726, 3.26], [6.232, 4.962, 8.486], [8.44, 1.107, 0.964], [5.393, 6.802, 7.482], [9.934, 4.445, 9.448], [0.645, 1.784, 9.133], [1.956, 1.861, 5.173], [4.305, 7.786, 8.462], [5.0, 1.327, 0.633], [6.67, 9.909, 2.342], [9.363, 3.573, 7.506], [6.404, 8.157, 4.111], [7.682, 4.688, 1.733], [9.475, 4.688, 4.384], [4.174, 0.498, 8.485], [7.467, 6.069, 4.598], [4.105, 6.277, 6.32], [9.885, 2.772, 6.039], [3.744, 4.488, 7.031], [5.854, 6.254, 3.466], [0.399, 1.042, 4.913], [0.788, 0.676, 1.262], [2.244, 3.415, 6.461], [2.677, 0.753, 9.536], [6.881, 7.72, 0.983], [2.943, 5.236, 1.32], [5.093, 8.788, 2.467], [3.717, 9.074, 0.582], [5.983, 9.246, 7.524], [0.104, 4.516, 6.211], [6.42, 4.125, 2.863], [3.923, 5.548, 8.431], [1.555, 5.407, 8.046], [7.623, 6.268, 0.382], [4.278, 2.161, 2.335], [3.643, 2.545, 8.686], [1.889, 2.442, 1.291], [8.583, 0.307, 8.653], [2.825, 9.755, 1.931], [7.666, 1.501, 7.761], [4.13, 1.019, 3.654], [2.254, 8.319, 9.068], [5.521, 6.773, 9.248], [0.265, 0.607, 7.328], [4.808, 6.536, 4.798], [7.848, 3.614, 4.277]]}}, "run_times": ["melt and quenches on learned NEPs in LAMMPS, and an anneal on PET-MAD-S 1.6, 6 runs (144 to 145 atoms): 8,722 to 12,183 s each on 4 vCPUs (AMD EPYC).", "r²SCAN+rVV10 relaxation in VASP, 6 runs (144 to 145 atoms): 412 to 613 s each on 16 vCPUs (Intel Xeon).", "r²SCAN response to a field in VASP, with no result, 3 runs: 65 to 76 s each on 16 vCPUs (AMD EPYC).", "r²SCAN+rVV10 elastic constants in VASP, 6 runs (144 to 145 atoms): 716 to 1,958 s each on 16 vCPUs (AMD EPYC, Intel Xeon).", "HSE06 levels in VASP, 4 runs (144 atoms): 123 to 613 s each on 16 vCPUs (AMD EPYC, Intel Xeon).", "r²SCAN optical spectrum in VASP, 4 runs (144 atoms): 436 to 623 s each on 16 vCPUs (AMD EPYC, Intel Xeon).", "r²SCAN response to a field in VASP (144 atoms): 1,481 s on 16 vCPUs (Intel Xeon).", "r²SCAN+rVV10 force constants in VASP (144 atoms): 812 s on 16 vCPUs (AMD EPYC)."]}